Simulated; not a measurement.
{"formula": "Cs3NaZn2F8", "space_group": "P-3m1", "property": "spin–orbit splittings at the band edges", "method": {"name": "r²SCAN with spin–orbit coupling", "program": "dft", "known_error": "In our tests on 11 semiconductors with no atom heavier than tellurium, r²SCAN's split-off energies were typically 5% under the measured ones (in Carrier and Wei, arXiv:cond-mat/0403409), while its gaps are usually too narrow, and its spin splittings have had only one test against measurement (Sakano et al., arXiv:1205.3005)."}, "notes": ["The bands, and so the gap, were made self-consistent with spin–orbit coupling, with no atom moved.", "The crystal has an inversion, which with time reversal keeps every level twofold, so no band's spins are split.", "The remaining notes are on the crystal's structure and ground state.", "The gap of a halide in r²SCAN is typically 25 to 35% too narrow, by our tests."], "values": {"r²SCAN_gap_without_the_coupling_eV": 5.82, "r²SCAN_gap_with_the_coupling_eV": 5.8, "valence_top_at": "Γ", "conduction_bottom_at": "Γ", "valence_spin_splitting_meV": 0, "valence_spin_splitting_coefficient_α_eV_Å": 0, "conduction_spin_splitting_meV": 0, "conduction_spin_splitting_coefficient_α_eV_Å": 0}, "structure": {"cell": {"a": 6.19, "c": 8.139}, "sites": [["Cs", "1a", 0, 0, 0], ["Cs", "2d", "1/3", "2/3", 0.3463], ["Na", "1b", 0, 0, 0.5], ["Zn", "2d", "1/3", "2/3", 0.7722], ["F", "2d", "1/3", "2/3", 0.0001], ["F", "6i", 0.1704, 0.8296, 0.6757]], "relaxed_in": "r²SCAN", "starting_structure": "a calculated one from the Alexandria database"}, "ground_state": {"method": "r²SCAN", "program": "dft", "energy_above_hull_meV_per_atom": 39, "magnetic_order": "none"}, "notes_on_the_results": {"notes": ["Without the coupling, neither edge is a threefold level that lies clear of the other bands, so no split-off energy is given."]}, "run_times": {"this_property": ["r²SCAN+SOC single point with band energies (14 atoms, 36 k-points, with a search for the band edges over many further k-points): 8 s on 16 vCPUs (AMD EPYC)."]}}